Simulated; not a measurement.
{"formula": "La4COS2", "space_group": "P2/m", "property": "plasma frequency and Fermi velocity", "method": {"name": "r²SCAN", "program": "The DFT code and BoltzTraP2 26.3.1", "known_error": "In our tests on 28 metals, its plasma frequencies missed the measured ones by 13% in the median and were mostly too high, most of all in the magnets Fe and FeSn, at 1.7 and 2.6 times the measured."}, "notes": ["BoltzTraP2 interpolated the bands from 2358 irreducible k-points. The sums over the Fermi surface are at 300 K, without spin–orbit coupling. The plasma frequency is Drude's, unscreened. All electrons are taken to have one mean free path λ, which isn't calculated. Correlations that make electrons heavier are left out."], "structure": {"cell": {"a": 6.759, "b": 3.946, "c": 7.046, "beta": 108.63}, "sites": [["La", "2m", 0.2556, 0, 0.7827], ["La", "2n", 0.239, 0.5, 0.2166], ["C", "1a", 0, 0, 0], ["O", "1e", 0.5, 0.5, 0], ["S", "1f", 0, 0.5, 0.5], ["S", "1g", 0.5, 0, 0.5]], "relaxed_in": "r²SCAN", "starting_structure": "a calculated one from the Alexandria database"}, "values": {"plasma_frequency_eV": 3.56, "rms_fermi_velocity_1e5_m_per_s": 5.2, "resistivity_times_mean_free_path_1e-16_ohm_m2": 21.5, "lowest_plasma_frequency_eV": 3.37, "highest_plasma_frequency_eV": 3.85, "resistivity_times_mean_free_path_along_best_axis_1e-16_ohm_m2": 18.7, "resistivity_times_mean_free_path_along_worst_axis_1e-16_ohm_m2": 24.5}, "ground_state": {"method": "r²SCAN", "program": "dft", "energy_above_hull_meV_per_atom": 44, "magnetic_order": "none"}, "notes_on_the_results": {"notes": ["The plasma frequency is 3.85 eV at 7° from a, 3.43 at 7° from the normal to the ab plane and 3.37 along b, with a root mean square of 3.56. On their own k-mesh, these sums have 0.40 states per eV and atom at the Fermi level.", "The resistivity times λ is 18.7 × 10⁻¹⁶ Ω m² at 8° from a, 22.0 at 8° from the normal to the ab plane and 24.5 along b, with a harmonic mean of 21.5."]}, "run_times": {"this_property": ["r²SCAN single point with band energies, 7 runs (8 atoms, 250 k-points): from 10 s (bands at 113 k-points) to 33 s (bands at 2,358 k-points) on 16 vCPUs (AMD EPYC), summing to 1.9 min.", "BoltzTraP2, band interpolation and Boltzmann transport, 4 runs (8 atoms, 3 bands): from 4 s (113 irreducible k-points) to 30 s (2,358 irreducible k-points) on 4 vCPUs (AMD EPYC), summing to 43 s.", "Together these used 33 vCPU-minutes."]}}